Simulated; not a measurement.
{"formula": "CsBiGeS4", "space_group": "P2_1/c", "property": "relaxed structure and ground state", "method": {"name": "BLYP", "program": "dft", "in_general": "The crystal is relaxed with density functional theory in a plane-wave PAW code, using BLYP, a GGA functional, with spin. DFT starts from a learned potential's guess (PET-MAD or PET-OMat) where that lies near the starting structure, and from the starting structure too where the guess goes far. A few collinear magnetic orders are tried wherever a moment survives, and the relaxation keeps the starting symmetry unless such an order lowers it. All this is at 0 K, for perfectly ordered crystals, without zero-point energy, spin–orbit coupling, a Hubbard U or long-range dispersion forces.", "caveats": ["Spin–orbit coupling, which is left out, may narrow this gap. In our tests on 266 insulators with bismuth, pooled over methods from PBE and r²SCAN to hybrids and G₀W₀, it took 0.45 eV off the gap in the median, and up to 1.7."]}, "values": {"volume_Å3_per_atom": 35.44, "density_g_per_cm3": 3.63, "formation_energy_eV_per_atom": -0.666, "band_gap_eV": 2.28, "least_direct_gap_eV": 2.28, "magnetic_order": "none"}, "structure": {"cell": {"a": 7.036, "b": 7.582, "c": 20.29, "beta": 113.54}, "sites": [["Cs", "4e", 0.2341, 0.24, 0.4675], ["Bi", "4e", 0.3066, 0.6429, 0.2756], ["Ge", "4e", 0.1193, 0.2333, 0.6615], ["S", "4e", 0.1702, 0.1813, 0.7795], ["S", "4e", 0.2208, 0.7106, 0.4006], ["S", "4e", 0.2442, 0.5119, 0.1328], ["S", "4e", 0.3024, 0.0274, 0.1511]], "relaxed_in": "BLYP", "starting_structure": "a measured one from the Crystallography Open Database", "before_relaxation": {"space_group": "P2_1/c", "cell": {"a": 6.547, "b": 6.928, "c": 18.888, "beta": 110.17}, "sites": [["Cs", "4e", 0.2272, 0.2452, 0.4649], ["Bi", "4e", 0.3212, 0.6867, 0.2776], ["Ge", "4e", 0.1243, 0.2187, 0.6595], ["S", "4e", 0.1519, 0.1623, 0.779], ["S", "4e", 0.2212, 0.7455, 0.409], ["S", "4e", 0.2991, 0.5276, 0.1351], ["S", "4e", 0.3047, 0.0183, 0.148]]}}, "measured": ["Measured at 153 K: a = 6.547 Å, b = 6.928 Å, c = 18.888 Å and β = 110.17° (Yao et al., Inorganic Chemistry, 2002; COD 4319065). The relaxed volume is 23.4% larger. In the measured cell, the relaxed fractional coordinates put the farthest atom 0.36 Å from its measured place. One Bi atom's 5 nearest S in the measured crystal lie at a mean of 2.81 Å, and in the relaxed one the same atoms lie at a mean of 2.90 Å. One Ge atom's 4 nearest S in the measured crystal lie at a mean of 2.21 Å, and in the relaxed one the same atoms lie at a mean of 2.27 Å. Either the calculation or the measurement may be at fault, since published coordinates are often much less sure than the cell."], "notes_on_the_results": {"notes": ["Relaxed CsBiGeS₄: space group P2_1/c, 28 atoms in the primitive cell, 35.44 Å³ per atom, 3.63 g/cm³", "Neighbours: Cs has 8 S at 3.60 to 4.23 Å [1 more S at 4.94 Å]. Bi has 5 S (4 at 2.65 to 2.92 and 1 at 3.36 Å) [1 more S at 3.85 Å]. Ge has 4 S at 2.23 to 2.31 Å [GeS₄ tetrahedron, angles 102 to 117°]. S1 has 1 Ge at 2.31 Å, 2 Bi at 2.65 and 3.36 Å and 1 Cs at 3.71 Å. S2 has 1 Ge at 2.26 Å, 1 Bi at 2.88 Å (Ge–S–Bi 95°) and 3 Cs (1 at 3.72, 1 at 3.80 and 1 at 4.23 Å). S3 and S4 have 1 Ge at 2.23 to 2.28 Å, 1 Bi at 2.70 to 2.92 Å (Ge–S–Bi 87 to 100°) and 2 Cs at 3.60 to 4.19 Å. The shortest Bi–Ge distance is 3.58 Å.", "Formation energy: −0.666 eV per atom, from bcc Cs (space group Im-3m), rhombohedral Bi (space group R-3m), Ge (space group Fd-3m) and orthorhombic S₈ (space group Fddd).", "Magnetism: no moments survive from a start with parallel spins.", "Band gap (BLYP): 2.28 eV, direct, at the zone-boundary point k = (0.5, 0, −1). The valence bands are as high at a point near k = (0.49, 0.15, −1), to within 0.01 eV. Spin–orbit coupling, which is left out, may narrow this gap. In our tests on 266 insulators with bismuth, pooled over methods from PBE and r²SCAN to hybrids and G₀W₀, it took 0.45 eV off the gap in the median, and up to 1.7. Here k is in the reciprocal axes of the conventional cell."]}, "run_times": {"this_calculation": ["BLYP single point (28 atoms, 12 k-points, spin-polarised): 41 s on 4 vCPUs (Intel Xeon).", "BLYP relaxation, 3 runs (28 atoms): from 19 s (50 k-points, 2 steps) to 21 s (12 k-points, 8 steps) on 16 vCPUs (AMD EPYC), summing to 60 s.", "BLYP single point with band energies, 3 runs (28 atoms, 12 k-points): from 13 s (bands at 27 k-points) to 32 s (bands at 30 k-points) on 16 vCPUs, summing to 69 s.", "Together these used 37 vCPU-minutes."]}}